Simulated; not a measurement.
{"formula": "BiCrS3", "space_group": "P2_1/m", "property": "effective masses", "method": {"name": "r²SCAN+rVV10 without spin–orbit coupling or phonons, as the bare bands' conductivity masses, averaged over each edge's carriers at 300 K", "program": "The DFT code and BoltzTraP2 26.3.1", "known_error": "We have no test on magnets, whose masses depend strongly on the functional."}, "notes": ["The layers lie in the ab plane.", "A carrier's mass is the harmonic mean over directions.", "The distance to the next band is the least at one k-point, among the states within 0.1 eV of the edge.", "A density-of-states mass is that of one band with both spins which would hold as many carriers.", "Spin–orbit coupling on its heavy atoms can change the masses markedly.", "The moments are held in their order, which a real crystal may have lost at 300 K. Another order, even of nearly the same energy, can halve or double a heavy mass.", "Coordinates of k are in the reciprocal axes of the conventional cell.", "The remaining notes are on the crystal's structure and ground state.", "Without a U, the gap in r²SCAN+rVV10 of a compound with moments on an open d shell can be several times too narrow.", "r²SCAN+rVV10 can choose the wrong magnetic order, or give one to a crystal that really has none."], "caution": "Some of these results are doubtful; see the notes after them.", "values": {"electron_mass_mₑ": 1.0, "electron_masses_by_direction_mₑ": {"at 4° from a": 0.62, "along b": 1.1, "at 4° from the normal to the ab plane": 2.5}, "electron_mass_within_layers_mₑ": 0.8, "electron_density_of_states_mass_mₑ": 1.2, "effective_density_of_conduction_states_at_300_K_per_cm3": 3.3e+19, "conduction_bottom_at": "near k = (0.32, 0, −0.18)", "distance_to_the_next_conduction_band_of_its_spin_eV": 0.08, "distance_to_the_conduction_bottom_of_the_other_spin_eV": 0.6, "hole_mass_mₑ": 1.0, "hole_masses_by_direction_mₑ": {"along [10−1]": 0.62, "along b": 1.3, "at 18° from [101]": 1.8}, "hole_mass_within_layers_mₑ": 1.2, "hole_density_of_states_mass_mₑ": 2.1, "effective_density_of_valence_states_at_300_K_per_cm3": 7.7e+19, "valence_top_at": "near k = (0.35, 0.08, −0.12)", "distance_to_the_next_valence_band_of_its_spin_eV": 0.66, "distance_to_the_valence_top_of_the_other_spin_eV": 0.0}, "structure": {"cell": {"a": 6.624, "b": 3.685, "c": 8.979, "beta": 90.86}, "sites": [["Bi", "2e", 0.0799, 0.25, 0.2031], ["Cr", "2e", 0.4263, 0.25, 0.8293], ["S", "2e", 0.1256, 0.25, 0.6574], ["S", "2e", 0.443, 0.25, 0.321], ["S", "2e", 0.6994, 0.25, 0.0132]], "relaxed_in": "r²SCAN+rVV10", "starting_structure": "a calculated one from the Alexandria database"}, "ground_state": {"method": "r²SCAN+rVV10", "program": "dft", "energy_above_hull_meV_per_atom": 102, "magnetic_order": "ferromagnetic", "kind_of_order_is_decided_in_this_method": false}, "notes_on_the_results": {"notes": ["HSE06 puts the valence top at zone-boundary point k = (0.5, 0, 0), so the holes' masses may differ from these.", "The remaining notes are on the crystal's structure and ground state.", "The crystal lies 102 meV per atom above another structure of this formula, one built by analogy with a form of CrSbS₃, in space group Pnma.", "The magnetic order is undecided, since the lowest states are too close to rank with confidence.", "The gap depends on the order: in r²SCAN+rVV10 and on the same k-points, another state, with opposed spins and no net moment, has a gap that is 0.09 eV wider."]}, "run_times": {"this_property": ["r²SCAN+rVV10 single point with band energies, 7 runs (10 atoms, 200 k-points, spin-polarised): from 11 s (bands at 43 k-points) to 25 s (bands at 320 k-points) on 16 vCPUs (AMD EPYC), summing to 2.0 min.", "BoltzTraP2, band interpolation and Boltzmann transport (10 atoms, 5 bands, 598 irreducible k-points): 28 s on 4 vCPUs (AMD EPYC).", "Together these used 34 vCPU-minutes."]}}